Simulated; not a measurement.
{"formula": "Mg12ZnGa3", "space_group": "P4/mmm", "property": "relaxed structure and formation energy", "method": {"name": "r²SCAN", "program": "dft", "known_error": "On alloys and other crystals with few anions or none in our tests, it missed measured formation enthalpies by 0.05 eV per atom and volumes by 1.5% on average. Its competing phases and elements may have used any of our builds. Put on one zero, their energies agreed within 0.13 meV per atom in nine of ten, but about one magnetic run in fifty ended in another state."}, "notes": ["A learned potential took the relaxation's first steps, and DFT finished it. No distortion of lower symmetry was looked for, except any that an order of spins or orbitals brings, so the crystal may be unstable against one.", "The hull is built from a list of measured and predicted phases of these elements, in the same method. Most of those were relaxed by a learned potential and then loosely by DFT, which in a few left the potential's cell as it was.", "The states at the Fermi level are averaged over about 0.1 eV.", "A label such as Mg1 counts that element's sites, in the structure's order.", "The formation energy is relative to hcp Mg, hcp Zn and α-Ga.", "Our list of phases has no other structure of this formula, so none was compared."], "structure": {"cell": {"a": 4.307, "c": 17.227}, "sites": [["Mg", "1a", 0, 0, 0], ["Mg", "1b", 0, 0, 0.5], ["Mg", "2g", 0, 0, 0.2498], ["Mg", "4i", 0, 0.5, 0.1247], ["Mg", "4i", 0, 0.5, 0.3749], ["Zn", "1c", 0.5, 0.5, 0], ["Ga", "1d", 0.5, 0.5, 0.5], ["Ga", "2h", 0.5, 0.5, 0.2497]], "relaxed_in": "r²SCAN", "before_relaxation": {"source": "a calculated one from the Alexandria database", "space_group": "P4/mmm", "cell": {"a": 4.338, "c": 17.445}, "sites": [["Mg", "1a", 0, 0, 0], ["Mg", "1b", 0, 0, 0.5], ["Mg", "2g", 0, 0, 0.2492], ["Mg", "4i", 0, 0.5, 0.1238], ["Mg", "4i", 0, 0.5, 0.3746], ["Zn", "1c", 0.5, 0.5, 0], ["Ga", "1d", 0.5, 0.5, 0.5], ["Ga", "2h", 0.5, 0.5, 0.2492]]}}, "values": {"formation_energy_eV_per_atom": -0.063, "energy_above_hull_meV_per_atom": 46, "cohesive_energy_eV_per_atom": 1.97, "band_gap_eV": 0.0, "states_at_fermi_level_per_eV_per_atom": 0.34, "unenhanced_sommerfeld_coefficient_mJ_per_K2_per_mol_of_atoms": 0.81, "density_g_per_cm3": 2.94, "volume_Å3_per_atom": 19.98, "magnetic_order": "none", "dimensions_of_bonding": 3, "is_polar": false, "nearest_neighbours_Å": {"Mg–Mg": 3.04, "Mg–Zn": 3.04, "Mg–Ga": 3.05}, "neighbours": {"Mg1": "8 Mg at 3.04 Å and 4 Zn at 3.05 Å [cuboctahedron]", "Mg2, Mg3 and Mg5": "4 Ga at 3.05 Å and 8 Mg at 3.05 Å [cuboctahedron]", "Mg4": "8 Mg (2 at 3.04 and 6 at 3.05 Å), 2 Zn at 3.04 Å and 2 Ga at 3.05 Å [cuboctahedron]", "Zn": "12 Mg (8 at 3.04 and 4 at 3.05 Å) [cuboctahedron]", "Ga1 and Ga2": "12 Mg at 3.05 Å [cuboctahedron]"}, "lowest_mixture_of_other_formulas": [{"formula": "Mg5Ga2", "space_group": "Ibam", "share_of_atoms": 0.656, "formation_energy_eV_per_atom": -0.142, "structure_is_from": "the Materials Project"}, {"formula": "Mg", "share_of_atoms": 0.25}, {"formula": "MgZn2", "space_group": "P6_3/mmc", "share_of_atoms": 0.094, "formation_energy_eV_per_atom": -0.165, "structure_is_from": "the Materials Project"}], "energy_above_that_mixture_meV_per_atom": 46}, "notes_on_the_results": {"notes": ["The relaxed crystal is itself among the listed phases, one from Alexandria.", "No moments survive from a start with parallel spins. The first, coarse run had moments, which died in the relaxation."]}, "run_times": {"relaxation_and_ground_state": ["The learned potential PET-MAD, first guess at the structure, which DFT may not use (16 atoms): 11 s on 4 vCPUs (Intel Xeon).", "r²SCAN single point, 3 runs (16 atoms): from 9 s (98 k-points, light settings) to 18 s (32 k-points, spin-polarised) on 4 vCPUs (AMD EPYC), summing to 40 s.", "r²SCAN single point (16 atoms, 676 k-points): 13 s on 16 vCPUs (AMD EPYC).", "r²SCAN relaxation (16 atoms, 144 k-points, spin-polarised, 4 steps): 19 s on 16 vCPUs (AMD EPYC).", "r²SCAN single point with band energies (16 atoms, 243 k-points, bands at 100 k-points): 12 s on 16 vCPUs (AMD EPYC).", "Together these used 15 vCPU-minutes."]}}